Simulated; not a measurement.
{"formula": "NaNb3O8", "space_group": "Pmmn", "property": "electric field gradients and quadrupole couplings", "method": {"name": "r²SCAN", "program": "dft", "known_error": "In our tests on 74 crystals, 83 quadrupole couplings of various elements lay typically 10% from the measured ones, and within 25% four times in five, though small ones can be far off."}, "notes": ["The gradients are for atoms at rest. Vzz is the tensor's principal value of largest size. A coupling is the size of eQVzz/h, for the isotope's tabulated quadrupole moment Q (Stone, IAEA, INDC(NDS)-0833, 2021). A site's number counts its element's sites in the structure's order.", "The remaining notes are on the crystal's structure and ground state.", "A real form can lie above another if it is made at high pressure or temperature. DFT can also misrank two forms, as r²SCAN puts rutile above anatase, and hcp Co above bcc.", "In a wide-gap oxide of Ti, V, Nb, Ta, Mo or W, the gap in r²SCAN is typically 0 to 15% below the measured edge of absorption, by our tests."], "caution": "Some of these results are doubtful; see the notes after them.", "structure": {"origin_choice": 2, "cell": {"a": 3.78, "b": 8.802, "c": 10.251}, "sites": [["Na", "2a", 0.25, 0.25, 0.0693], ["Nb", "2b", 0.25, 0.75, 0.4813], ["Nb", "4e", 0.25, 0.0564, 0.7501], ["O", "2a", 0.25, 0.25, 0.577], ["O", "2a", 0.25, 0.25, 0.8441], ["O", "4e", 0.25, 0.578, 0.8758], ["O", "4e", 0.25, 0.5895, 0.3038], ["O", "4e", 0.25, 0.5924, 0.5943]], "relaxed_in": "r²SCAN", "starting_structure": "a calculated one from the Materials Project"}, "values": {"sites": {"Na": {"Vzz_1e21_V_per_m2": -0.56, "asymmetry": 0.36, "Vzz_axis": "along a", "isotope": "23Na", "quadrupole_coupling_size_MHz": 1.41, "highest_NQR_line_MHz": 0.721}, "Nb1": {"Vzz_1e21_V_per_m2": 2.09, "asymmetry": 0.5, "isotope": "93Nb", "quadrupole_coupling_size_MHz": 16.2, "highest_NQR_line_MHz": 2.64}, "Nb2": {"Vzz_1e21_V_per_m2": 4.55, "asymmetry": 0.55, "isotope": "93Nb", "quadrupole_coupling_size_MHz": 35.2, "highest_NQR_line_MHz": 5.72}, "O1": {"Vzz_1e21_V_per_m2": 3.45, "asymmetry": 0.18, "isotope": "17O", "quadrupole_coupling_size_MHz": 2.13, "highest_NQR_line_MHz": 0.636}, "O2": {"Vzz_1e21_V_per_m2": -0.99, "asymmetry": 0.89, "isotope": "17O", "quadrupole_coupling_size_MHz": 0.615, "highest_NQR_line_MHz": 0.166}, "O3": {"Vzz_1e21_V_per_m2": -2.89, "asymmetry": 0.32, "isotope": "17O", "quadrupole_coupling_size_MHz": 1.79, "highest_NQR_line_MHz": 0.526}, "O4": {"Vzz_1e21_V_per_m2": -3.13, "asymmetry": 0.97, "isotope": "17O", "quadrupole_coupling_size_MHz": 1.94, "highest_NQR_line_MHz": 0.515}, "O5": {"Vzz_1e21_V_per_m2": -2.22, "asymmetry": 0.41, "isotope": "17O", "quadrupole_coupling_size_MHz": 1.37, "highest_NQR_line_MHz": 0.4}}}, "ground_state": {"method": "r²SCAN", "program": "dft", "energy_above_hull_meV_per_atom": 23, "magnetic_order": "none"}, "notes_on_the_results": {"notes": ["Where the asymmetry is near 1, Vzz's sign and axis say little.", "The remaining notes are on the crystal's structure and ground state.", "The crystal lies 23 meV per atom above another structure of this formula, one built by analogy with a form of LiNb₃O₈, in space group P2_1/c."]}, "run_times": {"this_property": ["r²SCAN single point with electric field gradients (24 atoms, 120 k-points): 8 s on 16 vCPUs (AMD EPYC)."]}}